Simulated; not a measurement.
{"subject": "Segregation of Cl in place of Cu to the coincidence interface of Al-terminated θ-CuAl2(001) with O-terminated α-quartz SiO2(0001)", "series": ["Guests in place of Cu at the coincidence interface of Al-terminated θ-CuAl2(001) with O-terminated α-quartz SiO2(0001), in which the guest changes", "Cl in place of Cu at the interfaces of CuAl2 (θ phase), in which the other material or the faces that meet changes"], "method": "Plane-wave PAW r²SCAN, at a cutoff of 540 eV, with no spin–orbit coupling, zero-point energy or entropy. The periodic cell has 175 sites and one guest for every 1.08 nm² of the interface, 8.5 Å from its images. Its size is fixed, and its second interface, whose atoms are held, is 12.2 Å away across the CuAl2. The learned potential PET-MAD proposed forms at the interface from 35 starts. r²SCAN relaxed 4 of those forms, mostly the likeliest to be lowest. The perfect crystal, in a cell of 96 sites, was searched likewise. Throughout, the perfect crystal included, the guest replaces one Cu atom. It may prefer another sort of site, which isn't compared here. A guest beside a vacancy wasn't tried, and a large one may lie lower there. Nor was it tried on the sites of the SiO2 or inside that, where it may lie lower. Relaxations ran to 0.015 eV/Å, looser than the program's default, on 4 k-points with a Gaussian smearing of 0.25 eV. Each energy is a single point on 22 k-points, at a smearing of 0.15 eV, with a search for lower electronic states, extrapolated to no smearing. In those the program solves a few k-points and interpolates to the rest, which isn't its default, and the search's trials take a coarser mesh. The other cells' meshes are about as dense. The other methods are such single points on r²SCAN's lowest structures, scaled to their own volume of CuAl2: PBEsol (510 eV, lengths × 1.0011) and RPBE (510 eV, lengths × 1.0199). Neighbours are an element's atoms up to 1.25 times as far as its nearest. A Bader charge is left out where the program warned that the basins are ill-defined. A segregation energy is a form's energy less that of the guest's lowest form in the perfect crystal, so a negative one means that the interface binds it. Whether the guest would dissolve or precipitate isn't tested.", "known_errors": "In our tests on 6 cases at interfaces, twice the area moved the lowest segregation energy by 0.04 eV on average (8% of the mean size, and at most 0.11 eV), and the change in the work of separation by 0.07 eV on average (8% of the mean size, and at most 0.18 eV). Harder searches on other potentials found a form over 0.05 eV lower, in the bulk or at the interface, in none of 20 random cases, and on the faces in 4 of 20. None of those tests had a compound wire or SiO2. ", "lab_check": "Too few measurements could be compared to pass or fail our segregation energies at interfaces. Against the only one, a loosely measured enthalpy at Al's interface with Al₂O₃, r²SCAN bound the guest too weakly, by 57% of the measured size.", "clean_interface": {"method": "r²SCAN", "surface_cells_of_wire_and_partner": [3, 5], "angle_between_their_shortest_lattice_vectors_deg": 15.0, "wire_strain_percent": 0, "partner_principal_strains_percent": [3.5, -0.4], "wire_thickness_A": 12.2, "partner_thickness_A": 10.4, "wire_atoms_in_a_full_layer": 18, "wire_atoms_added_at_the_interface": 0, "wires_outer_layers": [{"atoms": 18, "spacing_from_the_partners_first_layer_A": 1.9}], "pairs_across_the_interface": {"Al-O": {"shortest_A": 1.76, "within_2.24_A": {"pairs_per_nm2": 16.7, "mean_A": 1.89}}, "Al-Si": {"shortest_A": 2.87}, "Cu-O": {"shortest_A": 3.07}, "Cu-Si": {"shortest_A": 4.09}}, "work_of_separation_J_m2": 5.77, "work_of_adhesion_against_a_perfect_face_J_m2": 5.77, "work_of_parting_one_layer_within_the_wire_J_m2": 2.42, "bonds_that_the_partners_bare_face_formed_A": {"O-O": [1.45, 1.6, 1.61, 1.61]}, "partner": "Every layer of it has distorted, by 0.38 to 1.07 Å.", "found_by": "learned potentials' searches over translations and the number of the wire's formula units, with the lowest forms relaxed in r²SCAN. The orientation and termination were chosen, and the interface was kept sharp."}, "doubts": ["Some of these results are doubtful; see the notes after them."], "in_the_perfect_crystal": [{"form": "off its site, with one Cu site left empty 2.8 Å away", "r²SCAN": {"site_without_the_guest": {"neighbours": "2 Cu at a mean 2.40 Å and 8 Al at a mean 2.56 Å", "Voronoi_volume_A3": 12.1}, "guest_off_that_site_A": 2.82, "guest_to_neighbours_A": {"Al": [2.3, 2.3, 2.41, 2.42], "Cu": [3.12, 3.12, 3.26, 3.68, 3.69, 3.85, 3.85, 3.86, 3.86]}, "guest_Voronoi_volume_A3": 16.5, "largest_move_of_the_host_A": 0.69}}], "at_the_interface": [{"form": "off its site, 0.5 Å from the plane, with one Cu site (the roomiest) left empty 1.6 Å away", "such_places_per_nm2": 0.93, "r²SCAN": {"site_without_the_guest": {"neighbours": "8 Al at a mean 2.65 Å, 1 Cu at a mean 2.55 Å and 3 O at a mean 3.52 Å", "Voronoi_volume_A3": 15.7}, "guest_off_that_site_A": 1.58, "guest_to_neighbours_A": {"Al": [2.27, 2.28], "O": [2.82, 3.02, 3.11, 3.16, 3.17, 3.23, 3.24, 3.38]}, "guest_Voronoi_volume_A3": 20.6, "largest_move_of_the_host_A": 0.7, "guest_Bader_charge_e": -0.94, "segregation_energy_eV": -3.33}}, {"form": "in place of Cu, 0.8 Å from the plane", "such_places_per_nm2": 0.93, "r²SCAN": {"site_without_the_guest": {"neighbours": "7 Al at a mean 2.58 Å, 1 Cu at a mean 2.49 Å and 4 O at a mean 3.64 Å", "Voronoi_volume_A3": 15.2}, "guest_off_that_site_A": 1.48, "guest_to_neighbours_A": {"Al": [2.16, 2.32], "O": [2.82, 2.85, 3.13, 3.16, 3.26, 3.38]}, "guest_Voronoi_volume_A3": 20.2, "largest_move_of_the_host_A": 1.09, "segregation_energy_eV": -2.82}}, {"form": "in place of Cu, 1.3 Å from the plane", "such_places_per_nm2": 0.93, "r²SCAN": {"site_without_the_guest": {"neighbours": "1 Cu at a mean 2.37 Å, 7 Al at a mean 2.46 Å and 3 O at a mean 3.41 Å", "Voronoi_volume_A3": 12.9}, "guest_off_that_site_A": 1.36, "guest_to_neighbours_A": {"Al": [2.19, 2.55], "O": [2.85, 2.93, 2.94, 3.26]}, "guest_Voronoi_volume_A3": 18.6, "largest_move_of_the_host_A": 0.69, "segregation_energy_eV": -1.92}}], "lowest_form": {"segregation_energy_eV": {"r²SCAN": -3.33, "PBEsol": -3.08, "RPBE": -2.95}, "agreement": "The methods agree on the sign. In r²SCAN, PBEsol and RPBE the interface binds the guest. They span 0.38 eV, or 11% of the largest."}, "cohesion": {"method": "The cell is parted between its two materials by 13 Å of vacuum, with a dipole correction, and relaxed. The change in the work of separation is the guest's energy on the faces less that in its lowest form at the interface (Rice and Wang's measure), so a positive one strengthens it and a negative one embrittles it. This is ideal brittle parting, with no plasticity, and it matters only as far as the guest gathers there. r²SCAN relaxed 6 of the potential's forms on the faces. The two materials stay joined at the cell's second interface.", "lab_check": "This sort missed its lab check, of the sign of a guest's effect on adhesion. With the guest in the lowest form that counted on either face, r²SCAN (in some cases r²SCAN+rVV10) had the right sign in 12 of 13 cases where it lowers a measured adhesion, and in 6 of 11 where it raises one (3 of 11 before we found values on oxides' faces unsound, and stopped counting them). With the guest kept on the wire's face those were 9 of 13 and 9 of 11. Most of the measurements are loose, and a bare face can be far more reactive than a real one.", "doubts": ["The bare oxygen-rich face is far more reactive than a real one, and the lowest way of pairing its oxygens wasn't searched for.", "Some of these results are doubtful; see the notes after them."], "with_the_guest_on_the_face_of_the_wire": {"form": "1.6 Å beyond the outermost plane of the face of CuAl2, with one Cu site left empty 2.8 Å away", "r²SCAN": {"site_without_the_guest": {"neighbours": "1 Cu at a mean 2.47 Å and 8 Al at a mean 2.55 Å", "Voronoi_volume_A3": 14.1}, "guest_off_that_site_A": 2.77, "guest_to_neighbours_A": {"Al": [2.36, 2.46]}, "largest_move_of_the_host_A": 0.3, "change_in_work_function_eV": 0.09, "segregation_energy_eV": -3.2}, "change_in_work_of_separation_eV_per_guest": {"r²SCAN": 0.13, "PBEsol": 0.01, "RPBE": -0.09}, "at_this_coverage": {"r²SCAN": {"J_m2": 0.02, "percent_of_the_clean_work": 0.3}}, "agreement": "The methods disagree on the sign. In RPBE it lowers the work of this parting, which may not be the easiest. In r²SCAN it raises the work of this parting, which may not be the easiest. In PBEsol the value is within 0.05 eV of zero. They span 0.22 eV, or 169% of the largest."}, "with_the_guest_on_the_face_of_the_other_material": "No value is given. That parting may be the easier one.", "notes_on_the_results": {"doubts": ["In r²SCAN, PBEsol and RPBE, on the faces, the cell without the guest is magnetic, and the guest can change its moments.", "The clean CuAl2 parts more easily within itself, so this isn't where the joint would break, and its own atoms may also gain by staying on the other face.", "So its faces are metastable, and the value of a guest that disturbs them is unsure by up to about 2.6 eV."]}}, "structure": {"about": "The lowest form at the interface, relaxed in r²SCAN, in Å, from the guest outwards. The interface is normal to z.", "cell": [[6.001, 6.001, 0.0], [-12.001, 6.001, 0.0], [0.117, 0.661, 22.618]], "atoms": "Cl 0.00 0.00 0.00; Al -1.60 1.59 0.31; Al 2.15 0.74 -0.17; O 2.60 -0.78 0.78; O -0.38 2.84 0.95; O -0.69 -1.13 2.82; O -1.29 -2.76 0.85; O 2.10 2.13 1.06; Al 2.01 -2.49 0.08; O -2.27 1.34 1.87; O 0.58 1.17 2.96; Si 0.82 2.45 2.03; Al -0.62 1.32 -3.02; Si -0.32 -2.56 2.16; O 1.17 -2.72 1.63; Al -0.45 -3.32 -0.75; Al -3.69 -0.16 -0.42; Cu -2.71 2.02 -1.67; Al 2.28 0.11 -3.02; Si 0.00 -0.08 3.82; Al -1.73 -1.93 -2.87; Al -2.94 -2.53 0.07; Al 1.33 -2.59 -2.63; Cu 0.23 -0.82 -3.99; Cu 3.45 1.86 -1.74; Al -0.80 4.24 -0.17; Si 3.86 -0.95 1.84; Al 1.39 3.15 -2.81; Si -3.77 1.12 2.33; Al -3.61 0.08 -3.11; O 3.81 0.28 2.86; O -4.66 0.64 1.04; O 1.19 -0.88 4.60; O 1.11 3.75 2.88; O -0.66 -3.66 3.28; O -1.06 0.47 4.89; Al 4.98 0.17 -0.70; O -3.71 -0.01 3.48; O 3.88 -2.37 2.57; O 5.09 -0.98 0.78; Cu 3.38 -3.74 -1.48; Al -1.60 4.15 -2.86; Cu -2.71 2.21 -4.12; Al 1.57 -5.18 -0.59; Al 4.30 -1.80 -2.88; Al -1.80 0.11 -5.25; Al -3.68 4.11 -0.79; Al 1.21 1.25 -5.30; Cu 3.29 2.13 -4.18; O -4.42 2.48 2.93; Cu -5.59 -0.70 -1.80; Al 2.27 -1.81 -5.22; Al 5.41 -2.56 -0.43; O -2.55 2.70 4.75; O 2.34 -3.29 4.48; Si 1.69 -2.17 5.45; O -2.81 4.56 2.93; Al -0.71 -2.88 -5.36; Si 3.50 -3.67 3.43; Si 4.54 1.17 4.01; Si -1.92 1.55 5.71; O 3.03 -4.86 2.43; Al -0.68 3.15 -5.33; Si -4.60 -1.20 4.07; Al -6.19 0.93 0.06; O 3.43 1.76 5.02; Si -3.61 3.52 3.88; Cu 3.23 -3.81 -4.00; Al -4.79 2.99 -3.11; Cu 0.27 -0.85 -6.43; Al 5.52 1.29 -3.20; Si -2.69 5.70 1.80; Al -3.66 -1.81 -5.35; Al 4.21 0.08 -5.33; O -3.84 -1.93 5.27; Cu 6.49 -0.98 -1.97; O 0.50 -2.95 6.21; Cu -5.71 -0.82 -4.18; O -0.92 2.35 6.70; O -3.09 0.72 6.47; O 2.82 -1.65 6.48; Al 1.26 -4.77 -5.34; Si 2.85 2.85 6.07; O -7.22 -0.37 1.04; Al -4.77 1.23 -5.41; O 5.57 0.22 4.78; Al -6.75 1.17 -2.91; Cu -2.77 2.22 -6.56; O 1.71 2.15 6.97; O -6.00 -0.56 4.54; Al -0.79 1.13 -7.50; Cu 6.30 -0.85 -4.26; O -1.96 -2.52 6.98; Cu 3.23 2.20 -6.70; Al -3.66 4.26 -5.37; Al 2.36 0.01 -7.45; O -4.67 4.28 4.82; Si -0.44 -2.67 7.52; Al 5.31 -2.94 -5.25; Al -1.84 -1.67 -7.65; Si 0.30 2.33 7.75; Cu 3.25 -3.83 -6.47; O 0.25 -1.35 8.14; O 8.24 -0.56 0.59; Al 1.29 -2.81 -7.73; Al 1.12 3.12 -7.67; O -5.61 1.47 6.21; O -7.17 1.82 4.19; Si -6.67 0.72 5.26; Si 4.03 -1.23 7.43; Si -4.40 1.24 7.28; Si 6.47 -0.71 5.73; Al -3.76 0.27 -7.84; Cu -5.71 -0.80 -6.57; O 5.44 -1.51 6.70; O 3.92 0.30 7.90; O 0.06 1.15 8.80; Al 4.37 -1.94 -7.48; Al -1.81 4.35 -7.55; Cu 0.25 -0.80 -8.88; Al 8.47 0.04 -3.04; Cu 6.31 -0.80 -6.61; O -3.89 2.59 7.97; Al 5.34 1.24 -7.55; O 0.28 3.72 8.55; Si 0.21 -0.34 9.41; Al -7.75 0.18 -5.35; O -0.45 -3.84 8.63; O 3.37 -4.39 7.86; Al -4.81 3.20 -7.72; O -4.99 0.21 8.34; Cu -2.66 2.57 -9.02; Al 2.19 -5.72 -7.74; O 3.97 -2.07 8.86; O -7.96 0.06 5.96; O 7.47 0.22 6.58; O -2.86 4.99 8.18; Cu 3.53 1.22 -9.41; Al -0.35 1.57 -10.00; Al 3.24 -1.22 -9.58; Si 4.45 1.11 9.21; Cu 3.22 -3.74 -9.07; O -1.06 -0.77 10.29; Si -3.63 3.81 9.00; Al -0.48 -3.51 -9.81; O 1.53 -0.28 10.36; Cu 1.66 2.80 -10.00; Al -6.82 1.17 -7.94; Si 3.55 -3.64 9.26; O 3.25 1.88 9.97; Al -1.37 -0.93 -10.62; Cu -5.75 -0.90 -9.07; Cu 1.43 -2.36 -10.45; Si -5.34 -0.98 9.38; O -2.60 3.46 10.19; O 2.31 -3.86 10.20; O -4.09 -1.15 10.37; Al -4.79 1.71 -10.00; Cu -2.59 1.18 -11.00; Cu 5.39 -2.65 -9.74; O 5.12 0.05 10.27; Si 8.98 0.20 7.16; Al -3.99 -0.80 -10.77; Al 2.15 1.17 11.26; Cu -2.24 -2.46 11.22; Al 5.47 -1.88 10.37; O 6.94 -1.73 9.49; Al 5.47 -0.24 -10.55; Al -1.91 3.78 -11.17; Al 1.85 -4.96 -10.73; O -6.63 -0.54 10.33; O -7.05 2.20 10.12; Cu 7.59 -1.50 -9.95; Cu -8.34 -0.34 -9.58; Al -6.75 0.35 -11.18"}, "notes_on_the_results": {"doubts": ["Some forms at the interface were set aside, since their host stayed below the clean cell's energy without the guest. So that cell isn't its own lowest form."]}, "run_times": ["relaxations with the learned potential PET-MAD, which propose the guest's sites, 3 runs (96 to 175 atoms): 146 to 656 s each on 16 vCPUs (AMD EPYC, Intel Xeon).", "r²SCAN relaxation, 16 runs (96 to 175 atoms): 90 to 510 s each on 8 vCPUs (AMD EPYC, Intel Xeon).", "r²SCAN single point, with a search for lower electronic states, in the DFT code, 2 runs (96 atoms): 303 to 433 s each on 8 vCPUs (AMD EPYC).", "PBEsol stresses of the perfect crystal, for its lattice, in the DFT code (6 atoms): 51 s on 16 vCPUs (AMD EPYC).", "PBEsol single point, with a search for lower electronic states, in the DFT code, 2 runs (96 atoms): 140 to 201 s each on 8 vCPUs (AMD EPYC).", "RPBE stresses of the perfect crystal, for its lattice, in the DFT code (6 atoms): 49 s on 16 vCPUs (AMD EPYC).", "RPBE single point, with a search for lower electronic states, in the DFT code, 2 runs (96 atoms): 136 to 213 s each on 8 vCPUs (AMD EPYC).", "r²SCAN single point, with a search for lower electronic states, in the DFT code, 5 runs (175 atoms): 40 to 98 s each on one H100.", "r²SCAN single point, with a search for lower electronic states, in the DFT code, 3 runs (175 atoms): 500 to 635 s each on 16 vCPUs (AMD EPYC, Intel Xeon).", "PBEsol single point, with a search for lower electronic states, in the DFT code (175 atoms): 241 s on 16 vCPUs (AMD EPYC).", "PBEsol single point, with a search for lower electronic states, in the DFT code, 2 runs (175 atoms): 20 to 58 s each on one H200.", "RPBE single point, with a search for lower electronic states, in the DFT code (175 atoms): 265 s on 16 vCPUs (AMD EPYC).", "RPBE single point, with a search for lower electronic states, in the DFT code, 3 runs (175 atoms): 30 to 64 s each on one H100.", "r²SCAN relaxation, 3 runs (175 atoms): 30 to 38 s each on one H200.", "r²SCAN relaxation, 6 runs (175 atoms): 774 to 2,676 s each on 16 vCPUs (AMD EPYC, Intel Xeon).", "r²SCAN relaxation, 2 runs (175 atoms): 36 to 40 s each on one H100.", "PBEsol single point, with a search for lower electronic states, in the DFT code, 2 runs (175 atoms): 55 to 56 s each on one H100.", "RPBE single point, with a search for lower electronic states, in the DFT code (175 atoms): 57 s on one H200."]}